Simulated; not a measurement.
{"series": "XPS shifts: oxygen vacancies in amorphous In–Ga–Zn oxide (In:Ga:Zn = 1:1:4)", "what_changes": "the site", "about": "These values are gathered from the members' own records, and the series may have further members that aren't given here. A pair of members is compared in the methods that have both. The methods disagree on it if two put it in opposite orders, each by more than any stated margin, and it's otherwise too close to tell if one is within that margin. Signs are counted likewise. A percentage is null where the mean size is within the margin. Agreement between methods doesn't show that they're right.", "quantities": [{"quantity": "the change from the perfect film in the mean initial-state shift of the O within 4 Å of the defect at charge 0, in eV", "methods_and_checks": ["Plane-wave PAW DFT in VASP 6.6.1, with the potentials In_d, Ga_d_GW, Zn, O and H, at 450 eV, in a periodic amorphous cell of about 72 metal atoms, made self-consistent at the one k-point (¼, ¼, ¼). Each run begins with a rough one in PBEsol, which in a charged cell gives a BRMIX warning, as it starts from neutral atoms. Every run is a single point at a structure that r²SCAN relaxed in our DFT code, in a cell that a learned potential had quenched. A defect's structure is a minimum from a search about one site. It needn't be the lowest there, nor its charge the stable one. The cell has one defect for about 100 O, and a uniform background cancels any charge. Its O are matched to the perfect film's by the least movement, which also names any vacant site, and a distance from the defect is from the nearest of that site and its H. r²SCAN and LAK are meta-GGAs, and HSE06 is a screened hybrid. A shift is a core electron's binding energy, as XPS sees it, less its element's mean in the perfect cell. An initial-state shift has no hole, and is that of the depth of r²SCAN's 1s level, for the metals too. A shift with the hole comes from the cost in total energy of taking an electron from one atom's O 1s, In 3d, Ga 2p or Zn 2p shell and out of the cell, while the valence electrons relax, without spin, and the atoms and the other core electrons are held. That cost less the 1s level's depth is set against its mean over eight O, or two atoms of that metal, drawn at random from the perfect cell, and the difference is added to the initial-state shift. A defect's cell is aligned with the perfect one on the levels of the half of the atoms that lie furthest from the defect. The atoms described are any hydroxyl's O, the nearest metal to any H on metal and, where electrons are trapped, the nearby metal or pair of metals whose spheres gain most s electrons in r²SCAN. Beside an H, those must also match the metals that hold the electrons in our DFT code. If that leaves no O or no metal, the most changed one is added, which is that within 4 Å whose 1s level the defect moves most, up or down. In, Ga and Zn count as bonded to O within 2.65, 2.35 and 2.5 Å, and to H within 2.45, 2.2 and 2.25, and H to O within 1.3. An initial-state shift can have the wrong sign beside a defect: in our first 450 or so defects, r²SCAN's hole added 0.4 to 1.0 eV at a hydroxyl, and took 0.3 to 1.0 eV from a metal with trapped electrons, 0.2 ± 0.1 from a hydride's metal and 0.1 ± 0.2 from an O beside a vacancy. Beside a charged defect that was alone, with no free carriers, the shifts would be roughly 0.2 eV higher for each positive charge and lower for each negative one, which can be 100% of them, and that isn't added. The few drawn atoms leave the zero of the shifts with a hole unsure by about 0.04 eV, or 8% of a shift of 0.5 eV. In five defects' cells, a cutoff of 600 eV or four k-points moved r²SCAN's shifts by at most 0.01 eV, or 2% of their mean size. Between gases, such shifts were within about 5% of those of PySCF with all electrons, though each metal had only two or three gases. No larger cell was tried, and no second code has repeated a film. Against hydroxyls' measured O 1s shifts in eight crystalline hydroxides and oxyhydroxides, r²SCAN's were 14% (0.16 eV) off on average, mostly too small, which passes our bar of 25%. LAK's and HSE06's were 12% off. In amorphous InGaZnO₄, ZnGa₂O₄ and ZnAl₂O₄, seven separations of O 1s from a metal's line, less the same in that metal's own oxide, were 92% (0.23 eV) off in r²SCAN, which misses that bar, though the sources themselves scatter by 0.1 to 0.3 eV. The shifts of metal–metal bonds in GaSe and InSe had the right sign and were 33% too small, but are too few for a test. No shift at a vacancy or a hydride was checked."], "members": [{"member": "cell 1, site 103", "r²SCAN": 0.02}, {"member": "cell 1, site 131", "r²SCAN": -0.09}, {"member": "cell 1, site 80", "note": "Its form is shallow in r²SCAN, and may ionise in a larger cell.", "r²SCAN": 0.14}, {"member": "cell 1, site 83", "r²SCAN": 0.04}, {"member": "cell 2, site 110", "note": "Its form lies over another that a wider search found at its site.", "r²SCAN": -0.06}, {"r²SCAN": -0.04}, {"member": "cell 2, site 119", "note": "Its form is shallow in r²SCAN, and may ionise in a larger cell.", "r²SCAN": 0.08}, {"member": "cell 2, site 146", "r²SCAN": -0.03}, {"member": "cell 2, site 98", "r²SCAN": -0.02}, {"member": "cell 3, site 113", "note": "Its form leaves a lasting rearrangement of the film.", "r²SCAN": 0.04}, {"member": "cell 3, site 128", "r²SCAN": 0.15}, {"member": "cell 3, site 145", "r²SCAN": -0.02}, {"member": "cell 3, site 83", "r²SCAN": -0.09}, {"member": "cell 4, site 118", "r²SCAN": -0.02}, {"member": "cell 4, site 125", "r²SCAN": 0.03}, {"member": "cell 4, site 130", "r²SCAN": -0.04}, {"member": "cell 4, site 133", "r²SCAN": 0.11}, {"member": "cell 5, site 107", "r²SCAN": 0.02}, {"member": "cell 5, site 79", "r²SCAN": 0.07}, {"member": "cell 5, site 97", "r²SCAN": 0.0}, {"member": "cell 5, site 98", "r²SCAN": 0.03}, {"member": "cell 6, site 102", "r²SCAN": 0.02}, {"member": "cell 6, site 108", "r²SCAN": -0.27}, {"member": "cell 6, site 118"}, {"member": "cell 6, site 94", "note": "Its form leaves a lasting rearrangement of the film.", "r²SCAN": -0.09}]}, {"quantity": "the change from the perfect film in the number of the cell's O with an initial-state shift of over +0.8 eV at charge 0", "methods_and_checks": ["Plane-wave PAW DFT in VASP 6.6.1, with the potentials In_d, Ga_d_GW, Zn, O and H, at 450 eV, in a periodic amorphous cell of about 72 metal atoms, made self-consistent at the one k-point (¼, ¼, ¼). Each run begins with a rough one in PBEsol, which in a charged cell gives a BRMIX warning, as it starts from neutral atoms. Every run is a single point at a structure that r²SCAN relaxed in our DFT code, in a cell that a learned potential had quenched. A defect's structure is a minimum from a search about one site. It needn't be the lowest there, nor its charge the stable one. The cell has one defect for about 100 O, and a uniform background cancels any charge. Its O are matched to the perfect film's by the least movement, which also names any vacant site, and a distance from the defect is from the nearest of that site and its H. r²SCAN and LAK are meta-GGAs, and HSE06 is a screened hybrid. A shift is a core electron's binding energy, as XPS sees it, less its element's mean in the perfect cell. An initial-state shift has no hole, and is that of the depth of r²SCAN's 1s level, for the metals too. A shift with the hole comes from the cost in total energy of taking an electron from one atom's O 1s, In 3d, Ga 2p or Zn 2p shell and out of the cell, while the valence electrons relax, without spin, and the atoms and the other core electrons are held. That cost less the 1s level's depth is set against its mean over eight O, or two atoms of that metal, drawn at random from the perfect cell, and the difference is added to the initial-state shift. A defect's cell is aligned with the perfect one on the levels of the half of the atoms that lie furthest from the defect. The atoms described are any hydroxyl's O, the nearest metal to any H on metal and, where electrons are trapped, the nearby metal or pair of metals whose spheres gain most s electrons in r²SCAN. Beside an H, those must also match the metals that hold the electrons in our DFT code. If that leaves no O or no metal, the most changed one is added, which is that within 4 Å whose 1s level the defect moves most, up or down. In, Ga and Zn count as bonded to O within 2.65, 2.35 and 2.5 Å, and to H within 2.45, 2.2 and 2.25, and H to O within 1.3. An initial-state shift can have the wrong sign beside a defect: in our first 450 or so defects, r²SCAN's hole added 0.4 to 1.0 eV at a hydroxyl, and took 0.3 to 1.0 eV from a metal with trapped electrons, 0.2 ± 0.1 from a hydride's metal and 0.1 ± 0.2 from an O beside a vacancy. Beside a charged defect that was alone, with no free carriers, the shifts would be roughly 0.2 eV higher for each positive charge and lower for each negative one, which can be 100% of them, and that isn't added. The few drawn atoms leave the zero of the shifts with a hole unsure by about 0.04 eV, or 8% of a shift of 0.5 eV. In five defects' cells, a cutoff of 600 eV or four k-points moved r²SCAN's shifts by at most 0.01 eV, or 2% of their mean size. Between gases, such shifts were within about 5% of those of PySCF with all electrons, though each metal had only two or three gases. No larger cell was tried, and no second code has repeated a film. Against hydroxyls' measured O 1s shifts in eight crystalline hydroxides and oxyhydroxides, r²SCAN's were 14% (0.16 eV) off on average, mostly too small, which passes our bar of 25%. LAK's and HSE06's were 12% off. In amorphous InGaZnO₄, ZnGa₂O₄ and ZnAl₂O₄, seven separations of O 1s from a metal's line, less the same in that metal's own oxide, were 92% (0.23 eV) off in r²SCAN, which misses that bar, though the sources themselves scatter by 0.1 to 0.3 eV. The shifts of metal–metal bonds in GaSe and InSe had the right sign and were 33% too small, but are too few for a test. No shift at a vacancy or a hydride was checked."], "members": [{"member": "cell 1, site 103", "r²SCAN": -1.0}, {"member": "cell 1, site 131", "r²SCAN": -1.0}, {"member": "cell 1, site 80", "note": "Its form is shallow in r²SCAN, and may ionise in a larger cell.", "r²SCAN": 1.0}, {"member": "cell 1, site 83", "r²SCAN": 0.0}, {"member": "cell 2, site 110", "note": "Its form lies over another that a wider search found at its site.", "r²SCAN": 0.0}, {"r²SCAN": 0.0}, {"member": "cell 2, site 119", "note": "Its form is shallow in r²SCAN, and may ionise in a larger cell.", "r²SCAN": 0.0}, {"member": "cell 2, site 146", "r²SCAN": 0.0}, {"member": "cell 2, site 98", "r²SCAN": 0.0}, {"member": "cell 3, site 113", "note": "Its form leaves a lasting rearrangement of the film.", "r²SCAN": 1.0}, {"member": "cell 3, site 128", "r²SCAN": 0.0}, {"member": "cell 3, site 145", "r²SCAN": 1.0}, {"member": "cell 3, site 83", "r²SCAN": 1.0}, {"member": "cell 4, site 118", "r²SCAN": -2.0}, {"member": "cell 4, site 125", "r²SCAN": -1.0}, {"member": "cell 4, site 130", "r²SCAN": 1.0}, {"member": "cell 4, site 133", "r²SCAN": -1.0}, {"member": "cell 5, site 107", "r²SCAN": 1.0}, {"member": "cell 5, site 79", "r²SCAN": 0.0}, {"member": "cell 5, site 97", "r²SCAN": 0.0}, {"member": "cell 5, site 98", "r²SCAN": 0.0}, {"member": "cell 6, site 102", "r²SCAN": 0.0}, {"member": "cell 6, site 108", "r²SCAN": 0.0}, {"member": "cell 6, site 118", "r²SCAN": 1.0}, {"member": "cell 6, site 94", "note": "Its form leaves a lasting rearrangement of the film.", "r²SCAN": 0.0}]}, {"quantity": "the change from the perfect film in the mean initial-state shift of the O within 4 Å of the defect at charge +2, in eV", "methods_and_checks": ["Plane-wave PAW DFT in VASP 6.6.1, with the potentials In_d, Ga_d_GW, Zn, O and H, at 450 eV, in a periodic amorphous cell of about 72 metal atoms, made self-consistent at the one k-point (¼, ¼, ¼). Each run begins with a rough one in PBEsol, which in a charged cell gives a BRMIX warning, as it starts from neutral atoms. Every run is a single point at a structure that r²SCAN relaxed in our DFT code, in a cell that a learned potential had quenched. A defect's structure is a minimum from a search about one site. It needn't be the lowest there, nor its charge the stable one. The cell has one defect for about 100 O, and a uniform background cancels any charge. Its O are matched to the perfect film's by the least movement, which also names any vacant site, and a distance from the defect is from the nearest of that site and its H. r²SCAN and LAK are meta-GGAs, and HSE06 is a screened hybrid. A shift is a core electron's binding energy, as XPS sees it, less its element's mean in the perfect cell. An initial-state shift has no hole, and is that of the depth of r²SCAN's 1s level, for the metals too. A shift with the hole comes from the cost in total energy of taking an electron from one atom's O 1s, In 3d, Ga 2p or Zn 2p shell and out of the cell, while the valence electrons relax, without spin, and the atoms and the other core electrons are held. That cost less the 1s level's depth is set against its mean over eight O, or two atoms of that metal, drawn at random from the perfect cell, and the difference is added to the initial-state shift. A defect's cell is aligned with the perfect one on the levels of the half of the atoms that lie furthest from the defect. The atoms described are any hydroxyl's O, the nearest metal to any H on metal and, where electrons are trapped, the nearby metal or pair of metals whose spheres gain most s electrons in r²SCAN. Beside an H, those must also match the metals that hold the electrons in our DFT code. If that leaves no O or no metal, the most changed one is added, which is that within 4 Å whose 1s level the defect moves most, up or down. In, Ga and Zn count as bonded to O within 2.65, 2.35 and 2.5 Å, and to H within 2.45, 2.2 and 2.25, and H to O within 1.3. An initial-state shift can have the wrong sign beside a defect: in our first 450 or so defects, r²SCAN's hole added 0.4 to 1.0 eV at a hydroxyl, and took 0.3 to 1.0 eV from a metal with trapped electrons, 0.2 ± 0.1 from a hydride's metal and 0.1 ± 0.2 from an O beside a vacancy. Beside a charged defect that was alone, with no free carriers, the shifts would be roughly 0.2 eV higher for each positive charge and lower for each negative one, which can be 100% of them, and that isn't added. The few drawn atoms leave the zero of the shifts with a hole unsure by about 0.04 eV, or 8% of a shift of 0.5 eV. In five defects' cells, a cutoff of 600 eV or four k-points moved r²SCAN's shifts by at most 0.01 eV, or 2% of their mean size. Between gases, such shifts were within about 5% of those of PySCF with all electrons, though each metal had only two or three gases. No larger cell was tried, and no second code has repeated a film. Against hydroxyls' measured O 1s shifts in eight crystalline hydroxides and oxyhydroxides, r²SCAN's were 14% (0.16 eV) off on average, mostly too small, which passes our bar of 25%. LAK's and HSE06's were 12% off. In amorphous InGaZnO₄, ZnGa₂O₄ and ZnAl₂O₄, seven separations of O 1s from a metal's line, less the same in that metal's own oxide, were 92% (0.23 eV) off in r²SCAN, which misses that bar, though the sources themselves scatter by 0.1 to 0.3 eV. The shifts of metal–metal bonds in GaSe and InSe had the right sign and were 33% too small, but are too few for a test. No shift at a vacancy or a hydride was checked."], "members": [{"member": "cell 1, site 103", "note": "Its form leaves a lasting rearrangement of the film.", "r²SCAN": 0.28}, {"member": "cell 1, site 131", "note": "Its form leaves a lasting rearrangement of the film.", "r²SCAN": 0.0}, {"member": "cell 1, site 80", "note": "Its form leaves a lasting rearrangement of the film.", "r²SCAN": 0.19}, {"member": "cell 1, site 83", "r²SCAN": 0.14}, {"member": "cell 2, site 110", "r²SCAN": 0.3}, {"member": "cell 2, site 119", "r²SCAN": 0.29}, {"member": "cell 2, site 146", "r²SCAN": 0.2}, {"member": "cell 2, site 98", "note": "Its form leaves a lasting rearrangement of the film.", "r²SCAN": 0.15}, {"member": "cell 3, site 113", "r²SCAN": -0.06}, {"member": "cell 3, site 128", "r²SCAN": 0.31}, {"member": "cell 3, site 145", "note": "Its form leaves a lasting rearrangement of the film.", "r²SCAN": 0.0}, {"member": "cell 3, site 83", "note": "Its form lies over another that a wider search found at its site.", "r²SCAN": 0.18}, {"member": "cell 4, site 118", "r²SCAN": 0.29}, {"member": "cell 4, site 125", "r²SCAN": 0.33}, {"member": "cell 4, site 130"}, {"member": "cell 4, site 133", "r²SCAN": 0.1}, {"member": "cell 5, site 107", "r²SCAN": 0.16}, {"member": "cell 5, site 79", "r²SCAN": 0.45}, {"member": "cell 5, site 97", "r²SCAN": 0.15}, {"member": "cell 5, site 98", "r²SCAN": 0.11}, {"member": "cell 6, site 102", "note": "Its form leaves a lasting rearrangement of the film.", "r²SCAN": 0.27}, {"member": "cell 6, site 108", "r²SCAN": -0.12}, {"member": "cell 6, site 118", "note": "Its form lies over another that a wider search found at its site.", "r²SCAN": 0.23}, {"member": "cell 6, site 94", "r²SCAN": 0.3}]}, {"quantity": "the change from the perfect film in the number of the cell's O with an initial-state shift of over +0.8 eV at charge +2", "methods_and_checks": ["Plane-wave PAW DFT in VASP 6.6.1, with the potentials In_d, Ga_d_GW, Zn, O and H, at 450 eV, in a periodic amorphous cell of about 72 metal atoms, made self-consistent at the one k-point (¼, ¼, ¼). Each run begins with a rough one in PBEsol, which in a charged cell gives a BRMIX warning, as it starts from neutral atoms. Every run is a single point at a structure that r²SCAN relaxed in our DFT code, in a cell that a learned potential had quenched. A defect's structure is a minimum from a search about one site. It needn't be the lowest there, nor its charge the stable one. The cell has one defect for about 100 O, and a uniform background cancels any charge. Its O are matched to the perfect film's by the least movement, which also names any vacant site, and a distance from the defect is from the nearest of that site and its H. r²SCAN and LAK are meta-GGAs, and HSE06 is a screened hybrid. A shift is a core electron's binding energy, as XPS sees it, less its element's mean in the perfect cell. An initial-state shift has no hole, and is that of the depth of r²SCAN's 1s level, for the metals too. A shift with the hole comes from the cost in total energy of taking an electron from one atom's O 1s, In 3d, Ga 2p or Zn 2p shell and out of the cell, while the valence electrons relax, without spin, and the atoms and the other core electrons are held. That cost less the 1s level's depth is set against its mean over eight O, or two atoms of that metal, drawn at random from the perfect cell, and the difference is added to the initial-state shift. A defect's cell is aligned with the perfect one on the levels of the half of the atoms that lie furthest from the defect. The atoms described are any hydroxyl's O, the nearest metal to any H on metal and, where electrons are trapped, the nearby metal or pair of metals whose spheres gain most s electrons in r²SCAN. Beside an H, those must also match the metals that hold the electrons in our DFT code. If that leaves no O or no metal, the most changed one is added, which is that within 4 Å whose 1s level the defect moves most, up or down. In, Ga and Zn count as bonded to O within 2.65, 2.35 and 2.5 Å, and to H within 2.45, 2.2 and 2.25, and H to O within 1.3. An initial-state shift can have the wrong sign beside a defect: in our first 450 or so defects, r²SCAN's hole added 0.4 to 1.0 eV at a hydroxyl, and took 0.3 to 1.0 eV from a metal with trapped electrons, 0.2 ± 0.1 from a hydride's metal and 0.1 ± 0.2 from an O beside a vacancy. Beside a charged defect that was alone, with no free carriers, the shifts would be roughly 0.2 eV higher for each positive charge and lower for each negative one, which can be 100% of them, and that isn't added. The few drawn atoms leave the zero of the shifts with a hole unsure by about 0.04 eV, or 8% of a shift of 0.5 eV. In five defects' cells, a cutoff of 600 eV or four k-points moved r²SCAN's shifts by at most 0.01 eV, or 2% of their mean size. Between gases, such shifts were within about 5% of those of PySCF with all electrons, though each metal had only two or three gases. No larger cell was tried, and no second code has repeated a film. Against hydroxyls' measured O 1s shifts in eight crystalline hydroxides and oxyhydroxides, r²SCAN's were 14% (0.16 eV) off on average, mostly too small, which passes our bar of 25%. LAK's and HSE06's were 12% off. In amorphous InGaZnO₄, ZnGa₂O₄ and ZnAl₂O₄, seven separations of O 1s from a metal's line, less the same in that metal's own oxide, were 92% (0.23 eV) off in r²SCAN, which misses that bar, though the sources themselves scatter by 0.1 to 0.3 eV. The shifts of metal–metal bonds in GaSe and InSe had the right sign and were 33% too small, but are too few for a test. No shift at a vacancy or a hydride was checked."], "members": [{"member": "cell 1, site 103", "note": "Its form leaves a lasting rearrangement of the film.", "r²SCAN": 1.0}, {"member": "cell 1, site 131", "note": "Its form leaves a lasting rearrangement of the film.", "r²SCAN": -1.0}, {"member": "cell 1, site 80", "note": "Its form leaves a lasting rearrangement of the film.", "r²SCAN": 0.0}, {"member": "cell 1, site 83", "r²SCAN": -1.0}, {"member": "cell 2, site 110", "r²SCAN": 1.0}, {"member": "cell 2, site 119", "r²SCAN": 0.0}, {"member": "cell 2, site 146", "r²SCAN": 0.0}, {"member": "cell 2, site 98", "note": "Its form leaves a lasting rearrangement of the film.", "r²SCAN": -1.0}, {"member": "cell 3, site 113", "r²SCAN": 1.0}, {"member": "cell 3, site 128", "r²SCAN": 0.0}, {"member": "cell 3, site 145", "note": "Its form leaves a lasting rearrangement of the film.", "r²SCAN": 2.0}, {"member": "cell 3, site 83", "note": "Its form lies over another that a wider search found at its site.", "r²SCAN": 2.0}, {"member": "cell 4, site 118", "r²SCAN": -1.0}, {"member": "cell 4, site 125", "r²SCAN": 1.0}, {"member": "cell 4, site 130", "r²SCAN": 5.0}, {"member": "cell 4, site 133", "r²SCAN": 0.0}, {"member": "cell 5, site 107", "r²SCAN": 2.0}, {"member": "cell 5, site 79", "r²SCAN": 4.0}, {"member": "cell 5, site 97", "r²SCAN": 0.0}, {"member": "cell 5, site 98", "r²SCAN": -1.0}, {"member": "cell 6, site 102", "note": "Its form leaves a lasting rearrangement of the film.", "r²SCAN": 2.0}, {"member": "cell 6, site 108", "r²SCAN": 0.0}, {"member": "cell 6, site 118", "note": "Its form lies over another that a wider search found at its site.", "r²SCAN": 2.0}, {"member": "cell 6, site 94", "r²SCAN": 2.0}]}, {"quantity": "the O 1s shift of the most changed O within 4 Å at charge 0, with the hole, in eV", "methods_and_checks": ["Plane-wave PAW DFT in VASP 6.6.1, with the potentials In_d, Ga_d_GW, Zn, O and H, at 450 eV, in a periodic amorphous cell of about 72 metal atoms, made self-consistent at the one k-point (¼, ¼, ¼). Each run begins with a rough one in PBEsol, which in a charged cell gives a BRMIX warning, as it starts from neutral atoms. Every run is a single point at a structure that r²SCAN relaxed in our DFT code, in a cell that a learned potential had quenched. A defect's structure is a minimum from a search about one site. It needn't be the lowest there, nor its charge the stable one. The cell has one defect for about 100 O, and a uniform background cancels any charge. Its O are matched to the perfect film's by the least movement, which also names any vacant site, and a distance from the defect is from the nearest of that site and its H. r²SCAN and LAK are meta-GGAs, and HSE06 is a screened hybrid. A shift is a core electron's binding energy, as XPS sees it, less its element's mean in the perfect cell. An initial-state shift has no hole, and is that of the depth of r²SCAN's 1s level, for the metals too. A shift with the hole comes from the cost in total energy of taking an electron from one atom's O 1s, In 3d, Ga 2p or Zn 2p shell and out of the cell, while the valence electrons relax, without spin, and the atoms and the other core electrons are held. That cost less the 1s level's depth is set against its mean over eight O, or two atoms of that metal, drawn at random from the perfect cell, and the difference is added to the initial-state shift. A defect's cell is aligned with the perfect one on the levels of the half of the atoms that lie furthest from the defect. The atoms described are any hydroxyl's O, the nearest metal to any H on metal and, where electrons are trapped, the nearby metal or pair of metals whose spheres gain most s electrons in r²SCAN. Beside an H, those must also match the metals that hold the electrons in our DFT code. If that leaves no O or no metal, the most changed one is added, which is that within 4 Å whose 1s level the defect moves most, up or down. In, Ga and Zn count as bonded to O within 2.65, 2.35 and 2.5 Å, and to H within 2.45, 2.2 and 2.25, and H to O within 1.3. An initial-state shift can have the wrong sign beside a defect: in our first 450 or so defects, r²SCAN's hole added 0.4 to 1.0 eV at a hydroxyl, and took 0.3 to 1.0 eV from a metal with trapped electrons, 0.2 ± 0.1 from a hydride's metal and 0.1 ± 0.2 from an O beside a vacancy. Beside a charged defect that was alone, with no free carriers, the shifts would be roughly 0.2 eV higher for each positive charge and lower for each negative one, which can be 100% of them, and that isn't added. The few drawn atoms leave the zero of the shifts with a hole unsure by about 0.04 eV, or 8% of a shift of 0.5 eV. In five defects' cells, a cutoff of 600 eV or four k-points moved r²SCAN's shifts by at most 0.01 eV, or 2% of their mean size. Between gases, such shifts were within about 5% of those of PySCF with all electrons, though each metal had only two or three gases. No larger cell was tried, and no second code has repeated a film. Against hydroxyls' measured O 1s shifts in eight crystalline hydroxides and oxyhydroxides, r²SCAN's were 14% (0.16 eV) off on average, mostly too small, which passes our bar of 25%. LAK's and HSE06's were 12% off. In amorphous InGaZnO₄, ZnGa₂O₄ and ZnAl₂O₄, seven separations of O 1s from a metal's line, less the same in that metal's own oxide, were 92% (0.23 eV) off in r²SCAN, which misses that bar, though the sources themselves scatter by 0.1 to 0.3 eV. The shifts of metal–metal bonds in GaSe and InSe had the right sign and were 33% too small, but are too few for a test. No shift at a vacancy or a hydride was checked."], "members": [{"r²SCAN": 0.14, "LAK": 0.14, "HSE06": 0.13}, {"member": "cell 1, site 131, O 149 (GaZn3)", "r²SCAN": 0.44, "LAK": 0.43, "HSE06": 0.45}, {"member": "cell 1, site 80, O 81 (InGaZn2)", "note": "Its form is shallow in r²SCAN, and may ionise in a larger cell.", "r²SCAN": 0.44, "LAK": 0.38, "HSE06": 0.45}, {"member": "cell 1, site 83, O 131 (GaZn3)", "r²SCAN": 0.01, "LAK": 0.03, "HSE06": 0.0}, {"note": "Its form lies over another that a wider search found at its site.", "r²SCAN": -0.46, "LAK": -0.5, "HSE06": -0.54}, {"r²SCAN": 0.18, "LAK": 0.16, "HSE06": 0.17}, {"member": "cell 2, site 119, O 136 (In2GaZn)", "note": "Its form is shallow in r²SCAN, and may ionise in a larger cell.", "r²SCAN": 0.31, "LAK": 0.31, "HSE06": 0.27}, {"member": "cell 2, site 146, O 128 (Ga2Zn)", "r²SCAN": -0.27, "LAK": -0.25, "HSE06": -0.28}, {"member": "cell 2, site 98, O 130 (Ga2Zn)", "r²SCAN": -0.33, "LAK": -0.34, "HSE06": -0.33}, {"member": "cell 3, site 113, O 84 (InGaZn2)", "note": "Its form leaves a lasting rearrangement of the film.", "r²SCAN": -0.14, "LAK": -0.15, "HSE06": -0.14}, {"r²SCAN": 0.05, "LAK": 0.03, "HSE06": 0.08}, {"member": "cell 3, site 145, O 134 (InZn3)", "r²SCAN": -0.61, "LAK": -0.62, "HSE06": -0.62}, {"member": "cell 3, site 83, O 137 (GaZn3)", "r²SCAN": -0.22, "LAK": -0.25, "HSE06": -0.25}, {"r²SCAN": -0.54, "LAK": -0.55, "HSE06": -0.57}, {"r²SCAN": -0.11, "LAK": -0.15, "HSE06": -0.15}, {"member": "cell 4, site 130, O 107 (Zn4)", "r²SCAN": 0.16, "LAK": 0.11, "HSE06": 0.14}, {"member": "cell 4, site 133, O 124 (GaZn3)", "r²SCAN": 0.27, "LAK": 0.25, "HSE06": 0.27}, {"member": "cell 5, site 107, O 116 (In2Zn2)", "r²SCAN": 0.65, "LAK": 0.65, "HSE06": 0.73}, {"member": "cell 5, site 79, O 117 (GaZn2)", "r²SCAN": -0.15, "LAK": -0.16, "HSE06": -0.17}, {"member": "cell 5, site 97, O 84 (GaZn3)", "r²SCAN": 0.2, "LAK": 0.17, "HSE06": 0.22}, {"member": "cell 5, site 98, O 105 (InZn3)", "r²SCAN": 0.01, "LAK": -0.01, "HSE06": 0.02}, {"member": "cell 6, site 102, O 80 (In2Zn2)", "r²SCAN": 0.05, "LAK": 0.05, "HSE06": 0.06}, {"member": "cell 6, site 108, O 101 (InGaZn)", "r²SCAN": -0.42, "LAK": -0.41, "HSE06": -0.45}, {"r²SCAN": 0.7, "LAK": 0.73, "HSE06": 0.73}, {"member": "cell 6, site 94, O 148 (InGaZn2)", "note": "Its form leaves a lasting rearrangement of the film.", "r²SCAN": -0.01, "LAK": -0.06, "HSE06": -0.04}], "agreement": {"margin": 0.05, "all methods": {"on_each_member's_sign": {"agree": 20, "disagree": 0, "too_close_to_tell": 5}, "on_each_pair's_order": {"agree": 272, "disagree": 0, "too_close_to_tell": 28}}, "LAK against r²SCAN": {"on_each_member's_sign": {"agree": 20, "disagree": 0, "too_close_to_tell": 5}, "on_each_pair's_order": {"agree": 277, "disagree": 0, "too_close_to_tell": 23}, "mean_difference": -0.0144, "mean_absolute_difference_as_percent_of_the_mean_size": 7.6, "mean_absolute_difference_in_changes_between_members_as_percent_of_their_mean_size": 6.4}, "HSE06 against r²SCAN": {"on_each_member's_sign": {"agree": 20, "disagree": 0, "too_close_to_tell": 5}, "on_each_pair's_order": {"agree": 273, "disagree": 0}, "mean_difference": -0.0068, "mean_absolute_difference_as_percent_of_the_mean_size": 8.3, "mean_absolute_difference_in_changes_between_members_as_percent_of_their_mean_size": 8.2}}}, {"quantity": "the O 1s shift of the most changed O within 4 Å at charge +2, with the hole, in eV", "methods_and_checks": ["Plane-wave PAW DFT in VASP 6.6.1, with the potentials In_d, Ga_d_GW, Zn, O and H, at 450 eV, in a periodic amorphous cell of about 72 metal atoms, made self-consistent at the one k-point (¼, ¼, ¼). Each run begins with a rough one in PBEsol, which in a charged cell gives a BRMIX warning, as it starts from neutral atoms. Every run is a single point at a structure that r²SCAN relaxed in our DFT code, in a cell that a learned potential had quenched. A defect's structure is a minimum from a search about one site. It needn't be the lowest there, nor its charge the stable one. The cell has one defect for about 100 O, and a uniform background cancels any charge. Its O are matched to the perfect film's by the least movement, which also names any vacant site, and a distance from the defect is from the nearest of that site and its H. r²SCAN and LAK are meta-GGAs, and HSE06 is a screened hybrid. A shift is a core electron's binding energy, as XPS sees it, less its element's mean in the perfect cell. An initial-state shift has no hole, and is that of the depth of r²SCAN's 1s level, for the metals too. A shift with the hole comes from the cost in total energy of taking an electron from one atom's O 1s, In 3d, Ga 2p or Zn 2p shell and out of the cell, while the valence electrons relax, without spin, and the atoms and the other core electrons are held. That cost less the 1s level's depth is set against its mean over eight O, or two atoms of that metal, drawn at random from the perfect cell, and the difference is added to the initial-state shift. A defect's cell is aligned with the perfect one on the levels of the half of the atoms that lie furthest from the defect. The atoms described are any hydroxyl's O, the nearest metal to any H on metal and, where electrons are trapped, the nearby metal or pair of metals whose spheres gain most s electrons in r²SCAN. Beside an H, those must also match the metals that hold the electrons in our DFT code. If that leaves no O or no metal, the most changed one is added, which is that within 4 Å whose 1s level the defect moves most, up or down. In, Ga and Zn count as bonded to O within 2.65, 2.35 and 2.5 Å, and to H within 2.45, 2.2 and 2.25, and H to O within 1.3. An initial-state shift can have the wrong sign beside a defect: in our first 450 or so defects, r²SCAN's hole added 0.4 to 1.0 eV at a hydroxyl, and took 0.3 to 1.0 eV from a metal with trapped electrons, 0.2 ± 0.1 from a hydride's metal and 0.1 ± 0.2 from an O beside a vacancy. Beside a charged defect that was alone, with no free carriers, the shifts would be roughly 0.2 eV higher for each positive charge and lower for each negative one, which can be 100% of them, and that isn't added. The few drawn atoms leave the zero of the shifts with a hole unsure by about 0.04 eV, or 8% of a shift of 0.5 eV. In five defects' cells, a cutoff of 600 eV or four k-points moved r²SCAN's shifts by at most 0.01 eV, or 2% of their mean size. Between gases, such shifts were within about 5% of those of PySCF with all electrons, though each metal had only two or three gases. No larger cell was tried, and no second code has repeated a film. Against hydroxyls' measured O 1s shifts in eight crystalline hydroxides and oxyhydroxides, r²SCAN's were 14% (0.16 eV) off on average, mostly too small, which passes our bar of 25%. LAK's and HSE06's were 12% off. In amorphous InGaZnO₄, ZnGa₂O₄ and ZnAl₂O₄, seven separations of O 1s from a metal's line, less the same in that metal's own oxide, were 92% (0.23 eV) off in r²SCAN, which misses that bar, though the sources themselves scatter by 0.1 to 0.3 eV. The shifts of metal–metal bonds in GaSe and InSe had the right sign and were 33% too small, but are too few for a test. No shift at a vacancy or a hydride was checked."], "members": [{"note": "Its form leaves a lasting rearrangement of the film.", "r²SCAN": 0.38, "LAK": 0.41, "HSE06": 0.45}, {"member": "cell 1, site 131, O 120 (Zn3)", "note": "Its form leaves a lasting rearrangement of the film.", "r²SCAN": -0.69, "LAK": -0.69, "HSE06": -0.74}, {"member": "cell 1, site 80, O 97 (GaZn3)", "note": "Its form leaves a lasting rearrangement of the film.", "r²SCAN": 0.63, "LAK": 0.64, "HSE06": 0.68}, {"member": "cell 1, site 83, O 152 (Zn4)", "r²SCAN": 0.54, "LAK": 0.54, "HSE06": 0.53}, {"r²SCAN": 1.28, "LAK": 1.31, "HSE06": 1.33}, {"member": "cell 2, site 119, O 136 (InGaZn)", "r²SCAN": 0.61, "LAK": 0.68, "HSE06": 0.65}, {"member": "cell 2, site 146, O 122 (InGaZn)", "r²SCAN": 0.13, "LAK": 0.16, "HSE06": 0.16}, {"member": "cell 2, site 98, O 104 (GaZn2)", "note": "Its form leaves a lasting rearrangement of the film.", "r²SCAN": 0.05, "LAK": 0.06, "HSE06": 0.05}, {"member": "cell 3, site 113, O 133 (InZn2)", "r²SCAN": -0.06, "LAK": -0.05, "HSE06": -0.04}, {"member": "cell 3, site 128, O 102 (GaZn3)", "r²SCAN": 0.5, "LAK": 0.49, "HSE06": 0.51}, {"member": "cell 3, site 145, O 116 (InGaZn)", "note": "Its form leaves a lasting rearrangement of the film.", "LAK": 0.23, "HSE06": 0.24}, {"member": "cell 3, site 83, O 100 (InGaZn)", "note": "Its form lies over another that a wider search found at its site.", "r²SCAN": 0.33, "LAK": 0.36, "HSE06": 0.39}, {"r²SCAN": 0.58, "LAK": 0.59, "HSE06": 0.62}, {"r²SCAN": 0.38, "LAK": 0.42, "HSE06": 0.47}, {"member": "cell 4, site 130, O 107 (Zn4)", "r²SCAN": 0.89, "LAK": 0.88, "HSE06": 0.93}, {"r²SCAN": -0.06, "LAK": -0.06, "HSE06": -0.08}, {"member": "cell 5, site 107, O 107 (GaZn3)", "r²SCAN": 0.69, "LAK": 0.7, "HSE06": 0.74}, {"member": "cell 5, site 79, O 135 (GaZn3)", "r²SCAN": 0.63, "LAK": 0.65, "HSE06": 0.68}, {"member": "cell 5, site 97, O 83 (In2Zn2)", "r²SCAN": 0.26, "LAK": 0.27, "HSE06": 0.27}, {"member": "cell 5, site 98, O 105 (InZn3)", "r²SCAN": 0.25, "LAK": 0.24, "HSE06": 0.28}, {"member": "cell 6, site 102, O 146 (Zn4)", "note": "Its form leaves a lasting rearrangement of the film.", "r²SCAN": -0.02, "LAK": -0.03, "HSE06": -0.03}, {"member": "cell 6, site 108, O 101 (InGaZn)", "r²SCAN": -0.29, "LAK": -0.28, "HSE06": -0.28}, {"note": "Its form lies over another that a wider search found at its site.", "r²SCAN": 0.79, "LAK": 0.82, "HSE06": 0.83}, {"member": "cell 6, site 94, O 148 (Ga2Zn2)", "r²SCAN": 1.22, "LAK": 1.24, "HSE06": 1.27}]}, {"quantity": "the Zn 2p shift of the most changed metal within 4 Å at charge +2, with the hole, in eV", "methods_and_checks": ["Plane-wave PAW DFT in VASP 6.6.1, with the potentials In_d, Ga_d_GW, Zn, O and H, at 450 eV, in a periodic amorphous cell of about 72 metal atoms, made self-consistent at the one k-point (¼, ¼, ¼). Each run begins with a rough one in PBEsol, which in a charged cell gives a BRMIX warning, as it starts from neutral atoms. Every run is a single point at a structure that r²SCAN relaxed in our DFT code, in a cell that a learned potential had quenched. A defect's structure is a minimum from a search about one site. It needn't be the lowest there, nor its charge the stable one. The cell has one defect for about 100 O, and a uniform background cancels any charge. Its O are matched to the perfect film's by the least movement, which also names any vacant site, and a distance from the defect is from the nearest of that site and its H. r²SCAN and LAK are meta-GGAs, and HSE06 is a screened hybrid. A shift is a core electron's binding energy, as XPS sees it, less its element's mean in the perfect cell. An initial-state shift has no hole, and is that of the depth of r²SCAN's 1s level, for the metals too. A shift with the hole comes from the cost in total energy of taking an electron from one atom's O 1s, In 3d, Ga 2p or Zn 2p shell and out of the cell, while the valence electrons relax, without spin, and the atoms and the other core electrons are held. That cost less the 1s level's depth is set against its mean over eight O, or two atoms of that metal, drawn at random from the perfect cell, and the difference is added to the initial-state shift. A defect's cell is aligned with the perfect one on the levels of the half of the atoms that lie furthest from the defect. The atoms described are any hydroxyl's O, the nearest metal to any H on metal and, where electrons are trapped, the nearby metal or pair of metals whose spheres gain most s electrons in r²SCAN. Beside an H, those must also match the metals that hold the electrons in our DFT code. If that leaves no O or no metal, the most changed one is added, which is that within 4 Å whose 1s level the defect moves most, up or down. In, Ga and Zn count as bonded to O within 2.65, 2.35 and 2.5 Å, and to H within 2.45, 2.2 and 2.25, and H to O within 1.3. An initial-state shift can have the wrong sign beside a defect: in our first 450 or so defects, r²SCAN's hole added 0.4 to 1.0 eV at a hydroxyl, and took 0.3 to 1.0 eV from a metal with trapped electrons, 0.2 ± 0.1 from a hydride's metal and 0.1 ± 0.2 from an O beside a vacancy. Beside a charged defect that was alone, with no free carriers, the shifts would be roughly 0.2 eV higher for each positive charge and lower for each negative one, which can be 100% of them, and that isn't added. The few drawn atoms leave the zero of the shifts with a hole unsure by about 0.04 eV, or 8% of a shift of 0.5 eV. In five defects' cells, a cutoff of 600 eV or four k-points moved r²SCAN's shifts by at most 0.01 eV, or 2% of their mean size. Between gases, such shifts were within about 5% of those of PySCF with all electrons, though each metal had only two or three gases. No larger cell was tried, and no second code has repeated a film. Against hydroxyls' measured O 1s shifts in eight crystalline hydroxides and oxyhydroxides, r²SCAN's were 14% (0.16 eV) off on average, mostly too small, which passes our bar of 25%. LAK's and HSE06's were 12% off. In amorphous InGaZnO₄, ZnGa₂O₄ and ZnAl₂O₄, seven separations of O 1s from a metal's line, less the same in that metal's own oxide, were 92% (0.23 eV) off in r²SCAN, which misses that bar, though the sources themselves scatter by 0.1 to 0.3 eV. The shifts of metal–metal bonds in GaSe and InSe had the right sign and were 33% too small, but are too few for a test. No shift at a vacancy or a hydride was checked."], "members": [{"note": "Its form leaves a lasting rearrangement of the film.", "r²SCAN": 0.66, "LAK": 0.61, "HSE06": 0.73}, {"member": "cell 1, site 131, Zn 50 (4 O)", "note": "Its form leaves a lasting rearrangement of the film.", "r²SCAN": -0.13, "LAK": -0.14, "HSE06": -0.16}, {"member": "cell 1, site 83, Zn 68 (4 O)", "r²SCAN": 0.7, "LAK": 0.72, "HSE06": 0.74}, {"r²SCAN": 0.56, "LAK": 0.59, "HSE06": 0.59}, {"member": "cell 3, site 113, Zn 42 (3 O)", "r²SCAN": 0.72, "LAK": 0.74, "HSE06": 0.79}, {"member": "cell 3, site 128, Zn 39 (3 O)", "r²SCAN": 0.88, "LAK": 0.88, "HSE06": 0.94}, {"member": "cell 3, site 83, Zn 34 (3 O)", "note": "Its form lies over another that a wider search found at its site.", "r²SCAN": 0.79, "LAK": 0.8, "HSE06": 0.87}, {"r²SCAN": 1.13, "LAK": 1.15, "HSE06": 1.2}, {"r²SCAN": 1.03, "LAK": 1.06, "HSE06": 1.13}, {"member": "cell 4, site 130, Zn 37 (3 O)", "r²SCAN": 0.87, "LAK": 0.86, "HSE06": 0.93}, {"member": "cell 4, site 133, Zn 63 (4 O)", "r²SCAN": 0.44, "LAK": 0.47, "HSE06": 0.47}, {"member": "cell 5, site 79, Zn 59 (3 O)", "r²SCAN": 0.77, "LAK": 0.76, "HSE06": 0.81}, {"member": "cell 5, site 97, Zn 71 (3 O)", "r²SCAN": 0.68, "LAK": 0.64, "HSE06": 0.75}, {"member": "cell 5, site 98, Zn 46 (3 O)", "r²SCAN": 0.65, "LAK": 0.65, "HSE06": 0.68}, {"member": "cell 6, site 102, Zn 71 (3 O)", "note": "Its form leaves a lasting rearrangement of the film.", "r²SCAN": 0.74, "LAK": 0.76, "HSE06": 0.81}, {"member": "cell 6, site 108, Zn 45 (3 O)", "r²SCAN": 0.83, "LAK": 0.83, "HSE06": 0.92}, {"note": "Its form lies over another that a wider search found at its site.", "r²SCAN": 0.67, "LAK": 0.67, "HSE06": 0.74}], "agreement": {"margin": 0.05, "all methods": {"on_each_member's_sign": {"agree": 17, "disagree": 0}, "on_each_pair's_order": {"disagree": 0, "too_close_to_tell": 26}}, "LAK against r²SCAN": {"on_each_member's_sign": {"agree": 17, "disagree": 0}, "on_each_pair's_order": {"disagree": 0, "too_close_to_tell": 26}, "mean_difference": 0.00353, "mean_absolute_difference_as_percent_of_the_mean_size": 2.4, "mean_absolute_difference_in_changes_between_members_as_percent_of_their_mean_size": 9.5}, "HSE06 against r²SCAN": {"on_each_member's_sign": {"agree": 17, "disagree": 0}, "on_each_pair's_order": {"agree": 113, "disagree": 0, "too_close_to_tell": 23}, "mean_difference": 0.0559, "mean_absolute_difference_as_percent_of_the_mean_size": 8.2, "mean_absolute_difference_in_changes_between_members_as_percent_of_their_mean_size": 11.9}}}, {"quantity": "the Zn 2p shift of a metal with a share of the trapped electrons at charge 0, with the hole, in eV", "methods_and_checks": ["Plane-wave PAW DFT in VASP 6.6.1, with the potentials In_d, Ga_d_GW, Zn, O and H, at 450 eV, in a periodic amorphous cell of about 72 metal atoms, made self-consistent at the one k-point (¼, ¼, ¼). Each run begins with a rough one in PBEsol, which in a charged cell gives a BRMIX warning, as it starts from neutral atoms. Every run is a single point at a structure that r²SCAN relaxed in our DFT code, in a cell that a learned potential had quenched. A defect's structure is a minimum from a search about one site. It needn't be the lowest there, nor its charge the stable one. The cell has one defect for about 100 O, and a uniform background cancels any charge. Its O are matched to the perfect film's by the least movement, which also names any vacant site, and a distance from the defect is from the nearest of that site and its H. r²SCAN and LAK are meta-GGAs, and HSE06 is a screened hybrid. A shift is a core electron's binding energy, as XPS sees it, less its element's mean in the perfect cell. An initial-state shift has no hole, and is that of the depth of r²SCAN's 1s level, for the metals too. A shift with the hole comes from the cost in total energy of taking an electron from one atom's O 1s, In 3d, Ga 2p or Zn 2p shell and out of the cell, while the valence electrons relax, without spin, and the atoms and the other core electrons are held. That cost less the 1s level's depth is set against its mean over eight O, or two atoms of that metal, drawn at random from the perfect cell, and the difference is added to the initial-state shift. A defect's cell is aligned with the perfect one on the levels of the half of the atoms that lie furthest from the defect. The atoms described are any hydroxyl's O, the nearest metal to any H on metal and, where electrons are trapped, the nearby metal or pair of metals whose spheres gain most s electrons in r²SCAN. Beside an H, those must also match the metals that hold the electrons in our DFT code. If that leaves no O or no metal, the most changed one is added, which is that within 4 Å whose 1s level the defect moves most, up or down. In, Ga and Zn count as bonded to O within 2.65, 2.35 and 2.5 Å, and to H within 2.45, 2.2 and 2.25, and H to O within 1.3. An initial-state shift can have the wrong sign beside a defect: in our first 450 or so defects, r²SCAN's hole added 0.4 to 1.0 eV at a hydroxyl, and took 0.3 to 1.0 eV from a metal with trapped electrons, 0.2 ± 0.1 from a hydride's metal and 0.1 ± 0.2 from an O beside a vacancy. Beside a charged defect that was alone, with no free carriers, the shifts would be roughly 0.2 eV higher for each positive charge and lower for each negative one, which can be 100% of them, and that isn't added. The few drawn atoms leave the zero of the shifts with a hole unsure by about 0.04 eV, or 8% of a shift of 0.5 eV. In five defects' cells, a cutoff of 600 eV or four k-points moved r²SCAN's shifts by at most 0.01 eV, or 2% of their mean size. Between gases, such shifts were within about 5% of those of PySCF with all electrons, though each metal had only two or three gases. No larger cell was tried, and no second code has repeated a film. Against hydroxyls' measured O 1s shifts in eight crystalline hydroxides and oxyhydroxides, r²SCAN's were 14% (0.16 eV) off on average, mostly too small, which passes our bar of 25%. LAK's and HSE06's were 12% off. In amorphous InGaZnO₄, ZnGa₂O₄ and ZnAl₂O₄, seven separations of O 1s from a metal's line, less the same in that metal's own oxide, were 92% (0.23 eV) off in r²SCAN, which misses that bar, though the sources themselves scatter by 0.1 to 0.3 eV. The shifts of metal–metal bonds in GaSe and InSe had the right sign and were 33% too small, but are too few for a test. No shift at a vacancy or a hydride was checked."], "members": [{"r²SCAN": -0.06, "LAK": -0.12, "HSE06": -0.11}, {"member": "cell 1, site 131, Zn 24 (3 O)", "r²SCAN": -0.1, "LAK": -0.16, "HSE06": -0.14}, {"member": "cell 1, site 131, Zn 33 (3 O)", "r²SCAN": -0.04, "LAK": -0.11, "HSE06": -0.09}, {"note": "Its form lies over another that a wider search found at its site.", "r²SCAN": -0.11, "LAK": -0.15, "HSE06": -0.2}, {"note": "Its form lies over another that a wider search found at its site.", "r²SCAN": 0.1, "LAK": 0.07, "HSE06": 0.04}, {"r²SCAN": -0.1, "LAK": -0.14, "HSE06": -0.18}, {"r²SCAN": 0.0, "LAK": -0.02, "HSE06": -0.03}, {"member": "cell 2, site 98, Zn 53 (3 O)", "r²SCAN": 0.38, "LAK": 0.38, "HSE06": 0.34}, {"member": "cell 3, site 128, Zn 39 (3 O)", "r²SCAN": 0.2, "LAK": 0.15, "HSE06": 0.16}, {"member": "cell 3, site 128, Zn 62 (2 O)", "r²SCAN": 0.81, "LAK": 0.8, "HSE06": 0.8}, {"member": "cell 3, site 83, Zn 34 (3 O)", "r²SCAN": -0.04, "LAK": -0.09, "HSE06": -0.1}, {"r²SCAN": 0.17, "LAK": 0.16, "HSE06": 0.1}, {"r²SCAN": 0.12, "LAK": 0.09, "HSE06": 0.05}, {"member": "cell 4, site 133, Zn 56 (2 O)", "r²SCAN": 0.66, "LAK": 0.62, "HSE06": 0.65}, {"member": "cell 5, site 79, Zn 31 (3 O)", "r²SCAN": -0.19, "LAK": -0.23, "HSE06": -0.25}, {"member": "cell 5, site 79, Zn 42 (4 O)", "r²SCAN": -0.11, "LAK": -0.13, "HSE06": -0.19}, {"member": "cell 5, site 97, Zn 41 (3 O)", "r²SCAN": 0.15, "LAK": 0.13, "HSE06": 0.13}, {"member": "cell 5, site 98, Zn 30 (3 O)", "r²SCAN": 0.46, "LAK": 0.42, "HSE06": 0.43}, {"member": "cell 6, site 102, Zn 39 (3 O)", "r²SCAN": 0.53, "LAK": 0.55, "HSE06": 0.54}, {"member": "cell 6, site 108, Zn 70 (3 O)", "r²SCAN": 0.19, "LAK": 0.17, "HSE06": 0.18}, {"r²SCAN": 0.26, "LAK": 0.22, "HSE06": 0.24}], "agreement": {"margin": 0.05, "all methods": {"on_each_member's_sign": {"agree": 16, "disagree": 0, "too_close_to_tell": 5}, "on_each_pair's_order": {"agree": 175, "disagree": 0, "too_close_to_tell": 35}}, "LAK against r²SCAN": {"on_each_member's_sign": {"agree": 18, "disagree": 0, "too_close_to_tell": 3}, "on_each_pair's_order": {"agree": 177, "disagree": 0, "too_close_to_tell": 33}, "mean_difference": -0.0319, "mean_absolute_difference_as_percent_of_the_mean_size": 14.9, "mean_absolute_difference_in_changes_between_members_as_percent_of_their_mean_size": 7.9}, "HSE06 against r²SCAN": {"on_each_member's_sign": {"agree": 16, "disagree": 0, "too_close_to_tell": 5}, "on_each_pair's_order": {"agree": 182, "disagree": 0, "too_close_to_tell": 28}, "mean_difference": -0.0433, "mean_absolute_difference_as_percent_of_the_mean_size": 19.5, "mean_absolute_difference_in_changes_between_members_as_percent_of_their_mean_size": 10.3}}}, {"quantity": "the In 3d shift of a metal with a share of the trapped electrons at charge 0, with the hole, in eV", "methods_and_checks": ["Plane-wave PAW DFT in VASP 6.6.1, with the potentials In_d, Ga_d_GW, Zn, O and H, at 450 eV, in a periodic amorphous cell of about 72 metal atoms, made self-consistent at the one k-point (¼, ¼, ¼). Each run begins with a rough one in PBEsol, which in a charged cell gives a BRMIX warning, as it starts from neutral atoms. Every run is a single point at a structure that r²SCAN relaxed in our DFT code, in a cell that a learned potential had quenched. A defect's structure is a minimum from a search about one site. It needn't be the lowest there, nor its charge the stable one. The cell has one defect for about 100 O, and a uniform background cancels any charge. Its O are matched to the perfect film's by the least movement, which also names any vacant site, and a distance from the defect is from the nearest of that site and its H. r²SCAN and LAK are meta-GGAs, and HSE06 is a screened hybrid. A shift is a core electron's binding energy, as XPS sees it, less its element's mean in the perfect cell. An initial-state shift has no hole, and is that of the depth of r²SCAN's 1s level, for the metals too. A shift with the hole comes from the cost in total energy of taking an electron from one atom's O 1s, In 3d, Ga 2p or Zn 2p shell and out of the cell, while the valence electrons relax, without spin, and the atoms and the other core electrons are held. That cost less the 1s level's depth is set against its mean over eight O, or two atoms of that metal, drawn at random from the perfect cell, and the difference is added to the initial-state shift. A defect's cell is aligned with the perfect one on the levels of the half of the atoms that lie furthest from the defect. The atoms described are any hydroxyl's O, the nearest metal to any H on metal and, where electrons are trapped, the nearby metal or pair of metals whose spheres gain most s electrons in r²SCAN. Beside an H, those must also match the metals that hold the electrons in our DFT code. If that leaves no O or no metal, the most changed one is added, which is that within 4 Å whose 1s level the defect moves most, up or down. In, Ga and Zn count as bonded to O within 2.65, 2.35 and 2.5 Å, and to H within 2.45, 2.2 and 2.25, and H to O within 1.3. An initial-state shift can have the wrong sign beside a defect: in our first 450 or so defects, r²SCAN's hole added 0.4 to 1.0 eV at a hydroxyl, and took 0.3 to 1.0 eV from a metal with trapped electrons, 0.2 ± 0.1 from a hydride's metal and 0.1 ± 0.2 from an O beside a vacancy. Beside a charged defect that was alone, with no free carriers, the shifts would be roughly 0.2 eV higher for each positive charge and lower for each negative one, which can be 100% of them, and that isn't added. The few drawn atoms leave the zero of the shifts with a hole unsure by about 0.04 eV, or 8% of a shift of 0.5 eV. In five defects' cells, a cutoff of 600 eV or four k-points moved r²SCAN's shifts by at most 0.01 eV, or 2% of their mean size. Between gases, such shifts were within about 5% of those of PySCF with all electrons, though each metal had only two or three gases. No larger cell was tried, and no second code has repeated a film. Against hydroxyls' measured O 1s shifts in eight crystalline hydroxides and oxyhydroxides, r²SCAN's were 14% (0.16 eV) off on average, mostly too small, which passes our bar of 25%. LAK's and HSE06's were 12% off. In amorphous InGaZnO₄, ZnGa₂O₄ and ZnAl₂O₄, seven separations of O 1s from a metal's line, less the same in that metal's own oxide, were 92% (0.23 eV) off in r²SCAN, which misses that bar, though the sources themselves scatter by 0.1 to 0.3 eV. The shifts of metal–metal bonds in GaSe and InSe had the right sign and were 33% too small, but are too few for a test. No shift at a vacancy or a hydride was checked."], "members": [{"member": "cell 1, site 80, In 7 (4 O)", "note": "Its form is shallow in r²SCAN, and may ionise in a larger cell.", "r²SCAN": -0.82, "LAK": -0.82, "HSE06": -0.99}, {"member": "cell 2, site 119, In 0 (4 O)", "note": "Its form is shallow in r²SCAN, and may ionise in a larger cell.", "r²SCAN": -0.4, "LAK": -0.35, "HSE06": -0.53}, {"member": "cell 2, site 119, In 2 (5 O)", "note": "Its form is shallow in r²SCAN, and may ionise in a larger cell.", "r²SCAN": -0.37, "LAK": -0.41, "HSE06": -0.43}, {"member": "cell 2, site 146, In 5 (5 O)", "r²SCAN": -0.26, "LAK": -0.25, "HSE06": -0.32}, {"r²SCAN": -0.38, "LAK": -0.43, "HSE06": -0.42}, {"member": "cell 4, site 130, In 2 (3 O)", "r²SCAN": 0.22, "LAK": 0.25}, {"member": "cell 6, site 108, In 9 (3 O)", "r²SCAN": -0.53, "LAK": -0.6, "HSE06": -0.54}, {"r²SCAN": -0.61, "LAK": -0.63, "HSE06": -0.68}]}, {"quantity": "the In 3d shift of the most changed metal within 4 Å at charge +2, with the hole, in eV", "methods_and_checks": ["Plane-wave PAW DFT in VASP 6.6.1, with the potentials In_d, Ga_d_GW, Zn, O and H, at 450 eV, in a periodic amorphous cell of about 72 metal atoms, made self-consistent at the one k-point (¼, ¼, ¼). Each run begins with a rough one in PBEsol, which in a charged cell gives a BRMIX warning, as it starts from neutral atoms. Every run is a single point at a structure that r²SCAN relaxed in our DFT code, in a cell that a learned potential had quenched. A defect's structure is a minimum from a search about one site. It needn't be the lowest there, nor its charge the stable one. The cell has one defect for about 100 O, and a uniform background cancels any charge. Its O are matched to the perfect film's by the least movement, which also names any vacant site, and a distance from the defect is from the nearest of that site and its H. r²SCAN and LAK are meta-GGAs, and HSE06 is a screened hybrid. A shift is a core electron's binding energy, as XPS sees it, less its element's mean in the perfect cell. An initial-state shift has no hole, and is that of the depth of r²SCAN's 1s level, for the metals too. A shift with the hole comes from the cost in total energy of taking an electron from one atom's O 1s, In 3d, Ga 2p or Zn 2p shell and out of the cell, while the valence electrons relax, without spin, and the atoms and the other core electrons are held. That cost less the 1s level's depth is set against its mean over eight O, or two atoms of that metal, drawn at random from the perfect cell, and the difference is added to the initial-state shift. A defect's cell is aligned with the perfect one on the levels of the half of the atoms that lie furthest from the defect. The atoms described are any hydroxyl's O, the nearest metal to any H on metal and, where electrons are trapped, the nearby metal or pair of metals whose spheres gain most s electrons in r²SCAN. Beside an H, those must also match the metals that hold the electrons in our DFT code. If that leaves no O or no metal, the most changed one is added, which is that within 4 Å whose 1s level the defect moves most, up or down. In, Ga and Zn count as bonded to O within 2.65, 2.35 and 2.5 Å, and to H within 2.45, 2.2 and 2.25, and H to O within 1.3. An initial-state shift can have the wrong sign beside a defect: in our first 450 or so defects, r²SCAN's hole added 0.4 to 1.0 eV at a hydroxyl, and took 0.3 to 1.0 eV from a metal with trapped electrons, 0.2 ± 0.1 from a hydride's metal and 0.1 ± 0.2 from an O beside a vacancy. Beside a charged defect that was alone, with no free carriers, the shifts would be roughly 0.2 eV higher for each positive charge and lower for each negative one, which can be 100% of them, and that isn't added. The few drawn atoms leave the zero of the shifts with a hole unsure by about 0.04 eV, or 8% of a shift of 0.5 eV. In five defects' cells, a cutoff of 600 eV or four k-points moved r²SCAN's shifts by at most 0.01 eV, or 2% of their mean size. Between gases, such shifts were within about 5% of those of PySCF with all electrons, though each metal had only two or three gases. No larger cell was tried, and no second code has repeated a film. Against hydroxyls' measured O 1s shifts in eight crystalline hydroxides and oxyhydroxides, r²SCAN's were 14% (0.16 eV) off on average, mostly too small, which passes our bar of 25%. LAK's and HSE06's were 12% off. In amorphous InGaZnO₄, ZnGa₂O₄ and ZnAl₂O₄, seven separations of O 1s from a metal's line, less the same in that metal's own oxide, were 92% (0.23 eV) off in r²SCAN, which misses that bar, though the sources themselves scatter by 0.1 to 0.3 eV. The shifts of metal–metal bonds in GaSe and InSe had the right sign and were 33% too small, but are too few for a test. No shift at a vacancy or a hydride was checked."], "members": [{"member": "cell 1, site 80, In 7 (5 O)", "note": "Its form leaves a lasting rearrangement of the film.", "r²SCAN": 0.47, "LAK": 0.49, "HSE06": 0.55}, {"member": "cell 2, site 119, In 2 (5 O)", "r²SCAN": 0.23, "LAK": 0.23, "HSE06": 0.27}, {"member": "cell 2, site 146, In 5 (5 O)", "r²SCAN": 0.32, "LAK": 0.33, "HSE06": 0.36}, {"member": "cell 2, site 98, In 1 (4 O)", "note": "Its form leaves a lasting rearrangement of the film.", "r²SCAN": 0.39, "LAK": 0.41, "HSE06": 0.43}, {"member": "cell 5, site 107, In 3 (4 O)", "r²SCAN": 0.6, "LAK": 0.58, "HSE06": 0.72}, {"member": "cell 6, site 94, In 7 (5 O)", "r²SCAN": 0.58, "LAK": 0.58, "HSE06": 0.66}], "agreement": {"margin": 0.05, "all methods": {"on_each_member's_sign": {"agree": 6, "disagree": 0}, "on_each_pair's_order": {"agree": 14, "disagree": 0, "too_close_to_tell": 1}}, "LAK against r²SCAN": {"on_each_member's_sign": {"agree": 6, "disagree": 0}, "on_each_pair's_order": {"agree": 14, "disagree": 0, "too_close_to_tell": 1}, "mean_difference": 0.005, "mean_absolute_difference_as_percent_of_the_mean_size": 2.7, "mean_absolute_difference_in_changes_between_members_as_percent_of_their_mean_size": 10.0}, "HSE06 against r²SCAN": {"on_each_member's_sign": {"agree": 6, "disagree": 0}, "on_each_pair's_order": {"agree": 14, "disagree": 0, "too_close_to_tell": 1}, "mean_difference": 0.0667, "mean_absolute_difference_as_percent_of_the_mean_size": 15.4, "mean_absolute_difference_in_changes_between_members_as_percent_of_their_mean_size": 20.7}}}, {"quantity": "the Ga 2p shift of a metal with a share of the trapped electrons at charge 0, with the hole, in eV", "methods_and_checks": ["Plane-wave PAW DFT in VASP 6.6.1, with the potentials In_d, Ga_d_GW, Zn, O and H, at 450 eV, in a periodic amorphous cell of about 72 metal atoms, made self-consistent at the one k-point (¼, ¼, ¼). Each run begins with a rough one in PBEsol, which in a charged cell gives a BRMIX warning, as it starts from neutral atoms. Every run is a single point at a structure that r²SCAN relaxed in our DFT code, in a cell that a learned potential had quenched. A defect's structure is a minimum from a search about one site. It needn't be the lowest there, nor its charge the stable one. The cell has one defect for about 100 O, and a uniform background cancels any charge. Its O are matched to the perfect film's by the least movement, which also names any vacant site, and a distance from the defect is from the nearest of that site and its H. r²SCAN and LAK are meta-GGAs, and HSE06 is a screened hybrid. A shift is a core electron's binding energy, as XPS sees it, less its element's mean in the perfect cell. An initial-state shift has no hole, and is that of the depth of r²SCAN's 1s level, for the metals too. A shift with the hole comes from the cost in total energy of taking an electron from one atom's O 1s, In 3d, Ga 2p or Zn 2p shell and out of the cell, while the valence electrons relax, without spin, and the atoms and the other core electrons are held. That cost less the 1s level's depth is set against its mean over eight O, or two atoms of that metal, drawn at random from the perfect cell, and the difference is added to the initial-state shift. A defect's cell is aligned with the perfect one on the levels of the half of the atoms that lie furthest from the defect. The atoms described are any hydroxyl's O, the nearest metal to any H on metal and, where electrons are trapped, the nearby metal or pair of metals whose spheres gain most s electrons in r²SCAN. Beside an H, those must also match the metals that hold the electrons in our DFT code. If that leaves no O or no metal, the most changed one is added, which is that within 4 Å whose 1s level the defect moves most, up or down. In, Ga and Zn count as bonded to O within 2.65, 2.35 and 2.5 Å, and to H within 2.45, 2.2 and 2.25, and H to O within 1.3. An initial-state shift can have the wrong sign beside a defect: in our first 450 or so defects, r²SCAN's hole added 0.4 to 1.0 eV at a hydroxyl, and took 0.3 to 1.0 eV from a metal with trapped electrons, 0.2 ± 0.1 from a hydride's metal and 0.1 ± 0.2 from an O beside a vacancy. Beside a charged defect that was alone, with no free carriers, the shifts would be roughly 0.2 eV higher for each positive charge and lower for each negative one, which can be 100% of them, and that isn't added. The few drawn atoms leave the zero of the shifts with a hole unsure by about 0.04 eV, or 8% of a shift of 0.5 eV. In five defects' cells, a cutoff of 600 eV or four k-points moved r²SCAN's shifts by at most 0.01 eV, or 2% of their mean size. Between gases, such shifts were within about 5% of those of PySCF with all electrons, though each metal had only two or three gases. No larger cell was tried, and no second code has repeated a film. Against hydroxyls' measured O 1s shifts in eight crystalline hydroxides and oxyhydroxides, r²SCAN's were 14% (0.16 eV) off on average, mostly too small, which passes our bar of 25%. LAK's and HSE06's were 12% off. In amorphous InGaZnO₄, ZnGa₂O₄ and ZnAl₂O₄, seven separations of O 1s from a metal's line, less the same in that metal's own oxide, were 92% (0.23 eV) off in r²SCAN, which misses that bar, though the sources themselves scatter by 0.1 to 0.3 eV. The shifts of metal–metal bonds in GaSe and InSe had the right sign and were 33% too small, but are too few for a test. No shift at a vacancy or a hydride was checked."], "members": [{"member": "cell 1, site 83, Ga 17 (3 O)", "r²SCAN": -0.3, "LAK": -0.3, "HSE06": -0.3}, {"member": "cell 1, site 83, Ga 21 (3 O)", "r²SCAN": -0.22, "LAK": -0.23, "HSE06": -0.2}, {"member": "cell 2, site 146, Ga 20 (3 O)", "r²SCAN": -0.36, "LAK": -0.38, "HSE06": -0.39}, {"member": "cell 2, site 98, Ga 23 (4 O)", "r²SCAN": -0.26, "LAK": -0.24, "HSE06": -0.29}, {"member": "cell 3, site 113, Ga 13 (3 O)", "note": "Its form leaves a lasting rearrangement of the film.", "r²SCAN": -0.23, "LAK": -0.24, "HSE06": -0.28}, {"member": "cell 3, site 145, Ga 12 (3 O)", "r²SCAN": 0.0, "LAK": -0.01, "HSE06": 0.0}, {"member": "cell 3, site 83, Ga 15 (3 O)", "r²SCAN": -0.38, "LAK": -0.36, "HSE06": -0.47}, {"r²SCAN": -0.62, "LAK": -0.66, "HSE06": -0.66}, {"member": "cell 5, site 107, Ga 15 (3 O)", "r²SCAN": -0.37, "LAK": -0.37, "HSE06": -0.39}, {"member": "cell 5, site 97, Ga 17 (3 O)", "r²SCAN": -0.28, "LAK": -0.26, "HSE06": -0.31}, {"member": "cell 6, site 94, Ga 17 (4 O)", "note": "Its form leaves a lasting rearrangement of the film.", "r²SCAN": -0.16, "LAK": -0.14, "HSE06": -0.19}, {"member": "cell 6, site 94, Ga 19 (3 O)", "note": "Its form leaves a lasting rearrangement of the film.", "r²SCAN": -0.49, "LAK": -0.5, "HSE06": -0.54}], "agreement": {"margin": 0.05, "all methods": {"on_each_member's_sign": {"agree": 11, "disagree": 0, "too_close_to_tell": 1}, "on_each_pair's_order": {"agree": 53, "disagree": 0, "too_close_to_tell": 13}}, "LAK against r²SCAN": {"on_each_member's_sign": {"agree": 11, "disagree": 0, "too_close_to_tell": 1}, "on_each_pair's_order": {"agree": 55, "disagree": 0, "too_close_to_tell": 11}, "mean_difference": -0.00167, "mean_absolute_difference_as_percent_of_the_mean_size": 4.9, "mean_absolute_difference_in_changes_between_members_as_percent_of_their_mean_size": 11.9}, "HSE06 against r²SCAN": {"on_each_member's_sign": {"agree": 11, "disagree": 0, "too_close_to_tell": 1}, "on_each_pair's_order": {"agree": 54, "disagree": 0, "too_close_to_tell": 12}, "mean_difference": -0.0292, "mean_absolute_difference_as_percent_of_the_mean_size": 10.6, "mean_absolute_difference_in_changes_between_members_as_percent_of_their_mean_size": 17.7}}}]}